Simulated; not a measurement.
{"formula": "Ba3SrS4", "space_group": "Cmmm", "property": "band gap under pressure", "method": {"name": "r²SCAN+rVV10, from cells of slightly less and more volume with the shape and atoms relaxed, at 0 K", "program": "dft", "known_error": "In our tests of r²SCAN on nine mostly stiff crystals without moments, the gap's dE/d ln V was on average 1.0 eV from the measured one and its dE/dP 7 meV per GPa, though a soft crystal's error per GPa can be many times that."}, "notes": ["The remaining notes are on the crystal's structure and ground state.", "The gap in r²SCAN+rVV10 is typically 20 to 30% too narrow, by our tests."], "structure": {"cell": {"a": 8.916, "b": 12.602, "c": 4.456}, "sites": [["Ba", "2a", 0, 0, 0], ["Ba", "4f", 0.25, 0.25, 0.5], ["Sr", "2b", 0.5, 0, 0], ["S", "4h", 0.2591, 0, 0.5], ["S", "4i", 0, 0.255, 0]], "relaxed_in": "r²SCAN+rVV10", "starting_structure": "a calculated one from the Alexandria database"}, "values": {"gap_slope_with_pressure_meV_per_GPa": -36.9, "gap_slope_with_log_volume_eV": 1.78, "least_direct_gap_slope_with_log_volume_eV": 1.77, "hydrostatic_bulk_modulus_GPa": 48.2}, "ground_state": {"method": "r²SCAN+rVV10", "program": "dft", "energy_above_hull_meV_per_atom": 15, "band_gap_eV": 2.52, "magnetic_order": "none"}, "notes_on_the_results": {"notes": ["With 2% less and more volume (steps of 0.02 in ln V), and the shape and atoms relaxed, the pressure changes by +1.01 and −0.92 GPa, which is a bulk modulus of 48.2 GPa. Each 1% of volume changes a by 0.33%, b by 0.34% and c by 0.33%.", "The r²SCAN+rVV10 gap changes by −37 meV when squeezed and by +34 meV when stretched, so dE/d ln V is 1.78 eV and dE/dP is −36.9 meV per GPa.", "The least direct gap changes by −37 meV when squeezed and by +34 meV when stretched, so its dE/d ln V is 1.77 eV and its dE/dP is −36.8 meV per GPa."]}, "run_times": {"this_property": ["r²SCAN+rVV10 relaxation in a fixed cell, 6 runs (8 atoms, 144 k-points): from 8 s to 10 s (both of those: 2 steps) on 16 vCPUs (AMD EPYC), summing to 52 s.", "r²SCAN+rVV10 single point with band energies, 3 runs (8 atoms, 45 k-points, bands at 31 k-points): 10 to 14 s each on 4 vCPUs (AMD EPYC), summing to 34 s.", "Together these used 16 vCPU-minutes."]}}